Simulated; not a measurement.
{"formula": "Cu2CdSnTe3Se", "space_group": "Cm", "property": "electronic permittivity and Born charges", "method": {"name": "HSE06 perturbation theory, with the ions held, on the structure from r²SCAN+rVV10", "program": "dft", "known_error": "In our tests of HSE06 on 19 crystals without moments, the electronic permittivity was typically 2% from the measured one, and at worst 35% too low."}, "notes": ["The structure's stability wasn't tested in HSE06.", "The remaining notes are on the crystal's structure and ground state.", "r²SCAN+rVV10 puts Cu's and Ag's filled d levels too high, so such a compound's gap is typically 0.6 to 1.1 eV too narrow, and can close.", "With spin–orbit coupling a gap in r²SCAN+rVV10 is usually too narrow, so it needn't be nearer the real one than the gap without."], "caution": "Some of these results are doubtful; see the notes after them.", "structure": {"cell": {"a": 8.645, "b": 8.661, "c": 7.406, "beta": 125.35}, "sites": [["Cu", "4b", 0, 0.2374, 0], ["Cd", "2a", 0.4826, 0, 0.478], ["Sn", "2a", 0.0055, 0, 0.483], ["Te", "2a", 0.6099, 0, 0.2022], ["Te", "4b", 0.1379, 0.2489, 0.7732], ["Se", "2a", 0.1045, 0, 0.2104]], "relaxed_in": "r²SCAN+rVV10", "starting_structure": "a calculated one from the Open Quantum Materials Database"}, "values": {"electronic_permittivity": null, "refractive_index": null, "principal_refractive_indices": null, "birefringence": null, "reflectance_below_the_gap": null, "electronic_polarisability_Å3_per_formula_unit": null, "electronic_permittivity_tensor": null, "born_charges_e": null}, "ground_state": {"method": "r²SCAN+rVV10", "program": "dft", "energy_above_hull_meV_per_atom": 25, "magnetic_order": "none"}, "notes_on_the_results": {"notes": ["The numbers that follow are only as calculated, and are too unsure to count as results. The response to a field didn't converge with the k-points of our usual mesh, and no finer one was run.", "Electronic permittivity ε∞, with the ions held: 8.98 along b, and from 8.55 to 9.67 in the plane of a and c, with a mean of 9.07. Well below the gap and above the vibrations, the mean gives a refractive index of 3.011, and the birefringence is 0.186.", "Born charges in e, as means over directions: Cu +0.92 (principal values +0.75, +0.94 and +1.06), Cd +2.39 (principal values +2.16, +2.44 and +2.56), Sn +2.69, Te1 −1.58 (principal values −2.34, −1.21 and −1.20), Te2 −1.60 (principal values −2.33, −1.48 and −0.98), Se −2.14 (principal values −2.80, −2.00 and −1.63).", "Where the gap without exact exchange is narrow or closed, as it is here, HSE06's electronic permittivity can be far off.", "Spin–orbit coupling closes the gap in r²SCAN+rVV10, so these values, which leave it out, may be far off."]}, "run_times": {"this_property": ["HSE06 single point (8 atoms, 32 k-points): 23 s on 16 vCPUs (AMD EPYC).", "HSE06 DFPT permittivity and Born charges with their ground state (8 atoms, 32 k-points): 21 min on 16 vCPUs (AMD EPYC).", "Together these used 5.6 vCPU-hours."]}}